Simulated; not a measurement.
{"formula": "MnCo5Zn6", "space_group": "Immm", "property": "relaxed structure and formation energy", "method": {"name": "r²SCAN", "program": "dft", "known_error": "On magnetic metals in our tests, it missed measured formation enthalpies by 0.08 eV per atom and volumes by 2% on average. Its competing phases and elements may have used any of our builds. Put on one zero, their energies agreed within 0.13 meV per atom in nine of ten, but about one magnetic run in fifty ended in another state."}, "notes": ["A learned potential took the relaxation's first steps, and DFT finished it. No distortion of lower symmetry was looked for, except any that an order of spins or orbitals brings, so the crystal may be unstable against one.", "The hull is built from a list of measured and predicted phases of these elements, in the same method. Most of those were relaxed by a learned potential and then loosely by DFT, which in a few left the potential's cell as it was.", "In our tests the cohesive energies of 22 transition metals missed by 0.4 eV per atom on average, and a compound carries its elements' errors in proportion.", "The states at the Fermi level are averaged over about 0.1 eV.", "A label such as Co1 counts that element's sites, in the structure's order.", "The formation energy is relative to antiferromagnetic δ-Mn (lower in r²SCAN than its usual form), ferromagnetic fcc Co (lower in r²SCAN than its usual form) and hcp Zn.", "Our list of phases has no other structure of this formula, so none was compared.", "r²SCAN puts the magnetic metals Cr, Fe and Co too low in energy beside many of their compounds, so one that has been made can seem unstable, most of all where that element is among its competing phases. In our tests, the formation energies of CoSb, Co₂P, Zr₂Co, HfCo₂, FeGe, FeSi and Cr₃Si lay about 0.1 to 0.2 eV per atom above measured ones, but those of Pt's alloys with Cr or Fe (CrPt₃, FePt, FePt₃ and Fe₃Pt) lay about as far below.", "r²SCAN can give a metal moments that are too large, or that the real one lacks, and can choose the wrong order."], "caution": "Some of these results are doubtful; see the notes after them.", "structure": {"cell": {"a": 3.181, "b": 7.89, "c": 11.846}, "sites": [["Mn", "2a", 0, 0, 0], ["Co", "2d", 0.5, 0, 0.5], ["Co", "4i", 0, 0, 0.3356], ["Co", "4j", 0.5, 0, 0.1735], ["Zn", "4h", 0, 0.2433, 0.5], ["Zn", "8l", 0, 0.2489, 0.1665]], "relaxed_in": "r²SCAN", "before_relaxation": {"source": "a calculated one from the Alexandria database", "space_group": "Immm", "cell": {"a": 4.089, "b": 5.835, "c": 12.275}, "sites": [["Mn", "2a", 0, 0, 0], ["Co", "2d", 0.5, 0, 0.5], ["Co", "4i", 0, 0, 0.3335], ["Co", "4j", 0.5, 0, 0.1574], ["Zn", "4h", 0, 0.2346, 0.5], ["Zn", "8l", 0, 0.2573, 0.172]]}}, "values": {"formation_energy_eV_per_atom": -0.042, "energy_above_hull_meV_per_atom": 48, "cohesive_energy_eV_per_atom": 3.02, "band_gap_eV": 0.0, "states_at_fermi_level_per_eV_per_atom": 0.41, "unenhanced_sommerfeld_coefficient_mJ_per_K2_per_mol_of_atoms": 0.96, "density_g_per_cm3": 8.29, "volume_Å3_per_atom": 12.39, "magnetic_order": "antiferromagnetic", "kind_of_order_is_decided_in_this_method": true, "net_moment_μB_per_formula_unit": 0.0, "dimensions_of_bonding": 3, "is_polar": false, "nearest_neighbours_Å": {"Co–Co": 2.49, "Co–Zn": 2.49, "Mn–Zn": 2.58}, "neighbours": {"Mn": "8 Zn (4 at 2.58 and 4 at 2.78 Å) and 4 Co at 2.60 Å", "Co1": "8 Zn (4 at 2.49 and 4 at 2.80 Å) and 4 Co at 2.51 Å", "Co2": "4 Co (2 at 2.49 and 2 at 2.51 Å) and 8 Zn (4 at 2.54, 2 at 2.73 and 2 at 2.81 Å)", "Co3": "2 Co at 2.49 Å, 8 Zn (4 at 2.53, 2 at 2.74 and 2 at 2.88 Å) and 2 Mn at 2.60 Å", "Zn1": "6 Co (2 at 2.49, 2 at 2.73 and 2 at 2.88 Å), 4 Zn at 2.53 Å and 2 Mn at 2.58 Å", "Zn2": "7 Co at 2.53 to 2.81 Å, 4 Zn (2 at 2.53 and 2 at 2.54 Å) and 1 Mn at 2.78 Å"}, "shortest_distances_of_other_pairs_Å": {"Mn–Mn": 3.18}, "lowest_mixture_of_other_formulas": [{"formula": "Co2Zn3", "space_group": "P4_132", "share_of_atoms": 0.714, "formation_energy_eV_per_atom": -0.069, "structure_is_from": "our own calculations"}, {"formula": "MnCo2", "space_group": "Cmmm", "share_of_atoms": 0.143, "formation_energy_eV_per_atom": -0.151, "structure_is_from": "our own calculations"}, {"formula": "MnCoZn2", "space_group": "I4/mmm", "share_of_atoms": 0.143, "formation_energy_eV_per_atom": -0.135, "structure_is_from": "Alexandria"}], "energy_above_that_mixture_meV_per_atom": 48}, "notes_on_the_results": {"notes": ["The crystal's relaxation moved far from the starting structure."]}, "run_times": {"relaxation_and_ground_state": ["The learned potential PET-OMat, first guess at the structure, which DFT may not use (12 atoms): 11 s on 4 vCPUs (AMD EPYC).", "r²SCAN single point, 9 runs (12 atoms, spin-polarised): from 24 s (64 k-points) to 1.8 min (288 k-points, light settings) on 4 vCPUs (Intel Xeon), summing to 6.2 min.", "r²SCAN single point, 28 runs (spin-polarised): from 8 s (12 atoms, 320 k-points, light settings) to 97 s (24 atoms, 160 k-points, light settings) on 16 vCPUs, summing to 15 min.", "r²SCAN relaxation, 7 runs (spin-polarised): from 18 s (12 atoms, 288 k-points, 5 steps) to 1.9 min (12 atoms, 243 k-points, 23 steps) on 16 vCPUs, summing to 7.8 min.", "r²SCAN single point with band energies (24 atoms, 384 k-points, bands at 138 k-points, spin-polarised): 2.1 min on 16 vCPUs (Intel Xeon).", "Together these used 7.0 vCPU-hours."]}}